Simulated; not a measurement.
{"formula": "K2GeO3", "space_group": "Cmc2_1", "property": "Bader charges", "method": {"name": "r²SCAN, with Bader's analysis of the density", "program": "our DFT code", "known_error": "In our tests on over 100 crystals, our DFT code's and VASP's mean charges of an element differed by 0.01 e in the median, and by about 0.3 e at most, in perchlorates, where our DFT code's match a calculation with all the electrons."}, "notes": ["A Bader charge is not an oxidation state: in a salt it's usually smaller, and in an alloy it also counts how the atoms share the space.", "Our own script averages the atoms' charges, and gives any maximum of the density on a bond between two like atoms of a non-metal or metalloid to those atoms.", "The remaining notes are on the crystal's structure and ground state.", "The gap in r²SCAN is typically 20 to 30% too narrow, by our tests."], "caution": "The crystal's structure or ground state is in some doubt; see the notes after the results.", "structure": {"cell": {"a": 11.909, "b": 6.827, "c": 5.332}, "sites": [["K", "8b", 0.1621, 0.1634, 0], ["Ge", "4a", 0, 0.35, 0.4656], ["O", "4a", 0, 0.422, 0.1354], ["O", "8b", 0.1241, 0.224, 0.5101]], "relaxed_in": "r²SCAN", "starting_structure": "a calculated one, made by putting other elements into a structure from the Materials Project or the Crystallography Open Database and relaxing it with the learned potential PET-OMat"}, "values": {"mean_charges_e": {"K": 0.85, "Ge": 2.4, "O": -1.37}, "mean_basin_volumes_Å3": {"K": 20.9, "Ge": 8.7, "O": 19.0}}, "ground_state": {"method": "r²SCAN", "program": "our DFT code", "energy_above_hull_meV_per_atom": 15, "magnetic_order": "none"}, "notes_on_the_results": {"notes": ["The remaining notes are on the crystal's structure and ground state.", "The crystal lies 15 meV per atom above another structure of this formula, one built by analogy with a form of K₂CoO₃, in space group Cmce."]}, "run_times": {"this_property": ["Our DFT code, r²SCAN single point with Bader charges (12 atoms, 192 k-points): 58 s on 4 vCPUs (Intel Xeon)."]}}